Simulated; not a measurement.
{"formula": "AgC2N2H4S", "space_group": "P-1", "property": "refractive index and optical absorption", "method": {"name": "r²SCAN+rVV10 by independent particles, moved to HSE06's gap, without excitons, local fields, phonons or spin–orbit coupling", "program": "dft", "known_error": "In our tests on 54 crystals with direct gaps over 1.2 eV, it missed the refractive index measured below the gap by 3% on average, while Abbe numbers were about a quarter too high, and absorption near the edge was often only half the measured."}, "notes": ["Local fields, which are strong in a molecule or a molecular ion, would lower the index most along its bonds, and can halve the birefringence.", "Coordinates of k are in the reciprocal axes of the conventional cell.", "The remaining notes are on the crystal's structure and ground state.", "r²SCAN+rVV10 puts Cu's and Ag's filled d levels too high, so such a compound's gap is typically 0.6 to 1.1 eV too narrow, and can close."], "caution": "The crystal's structure or ground state is in some doubt; see the notes after the results.", "structure": {"cell": {"a": 5.885, "b": 6.172, "c": 7.075, "alpha": 65.88, "beta": 78.5, "gamma": 83.37}, "sites": [["Ag", "2i", 0.0638, 0.2231, 0.1071], ["C", "2i", 0.3815, 0.0128, 0.5626], ["C", "2i", 0.3901, 0.7207, 0.1207], ["N", "2i", 0.2638, 0.7861, 0.6732], ["N", "2i", 0.4197, 0.2763, 0.9702], ["H", "2i", 0.2324, 0.7261, 0.5663], ["H", "2i", 0.2702, 0.1403, 0.4569], ["H", "2i", 0.3692, 0.6609, 0.7639], ["H", "2i", 0.4001, 0.0816, 0.6785], ["S", "2i", 0.1247, 0.7085, 0.2472]], "relaxed_in": "r²SCAN+rVV10", "starting_structure": "a measured one from the Crystallography Open Database"}, "values": {"refractive_index_at_long_wavelengths": 1.91, "electronic_permittivity": 3.65, "refractive_index_at_589_nm": 1.96, "refractive_index_at_589_nm_by_polarisation": {"at 16° from c": 1.81, "nearly perpendicular to the ac plane": 1.83, "at 27° from a": 2.22}, "birefringence_at_long_wavelengths": 0.368, "birefringence_at_589_nm": 0.412, "abbe_number": 25, "onset_of_direct_absorption_at_1_per_μm_eV": 4.43, "onset_above_band_gap_eV": 0.12, "onset_of_direct_absorption_at_10_per_μm_eV": 4.85, "direct_absorption_at_589_nm_per_μm": 0, "efficiency_of_an_ideal_solar_cell_0.5_μm_thick_by_direct_absorption_percent": 0.0}, "ground_state": {"method": "r²SCAN+rVV10", "program": "dft", "energy_above_hull_meV_per_atom": 173, "magnetic_order": "none"}, "notes_on_the_results": {"notes": ["Every transition is moved up by 0.97 eV, which makes the least direct gap 4.42 eV, as in HSE06. The band gap in HSE06 is 4.31 eV, and without phonons nothing is absorbed between the two.", "The transition across r²SCAN+rVV10's least direct gap, at the zone-boundary point k = (0, 0.5, 0), is allowed: its Kane energy 2|p|²/m is 1.37 eV, as a mean over polarisations.", "Some polarisation reaches 1 per μm at 4.42 eV, and at 4.74 eV all of them do, a spread of 0.32 eV. The first polarisation lies at 49° from a and the last at 41° from b, 88° apart.", "Up to 11 eV, the mean ε₂, smoothed, has peaks of 5.1 at 5.8 eV and 4.6 at 7.5 eV.", "The onsets share the error of HSE06's gap. In our tests on crystals other than halides to which it gave 4 to 6 eV, HSE06 missed 14 measured band gaps by 0.4 eV on average, nearly always too narrow, and 28 edges of absorption by as much, either way.", "The remaining notes are on the crystal's structure and ground state.", "Its volume ends 6% smaller than in the measured structure from which it began.", "The crystal's strongest bonds, judged by their lengths, formed layers before its relaxation, and now form a three-dimensional network."]}, "run_times": {"this_property": ["HSE06 single point with band energies (20 atoms, 36 k-points, bands at 9 k-points): 19 s on 16 vCPUs (AMD EPYC).", "r²SCAN+rVV10 single point with independent-particle optics, 2 runs (20 atoms, 96 k-points): 16 s (1 k-point for the optics, 30 empty bands) and 2.8 min (54 empty bands) on 16 vCPUs (AMD EPYC).", "Together these used 54 vCPU-minutes."]}}